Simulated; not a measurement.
{"material": "amorphous Si₆₈B₂₂Al₁₀ oxide", "family": "silicate glasses and oxynitrides", "design": {"base": "Si", "second": "Al", "second_percent": 10, "third": "B", "third_percent": 22, "fourth": null, "fourth_percent": 0, "nitrogen": 0}, "nominal_atomic_percent": {"Al": 3.52, "B": 7.75, "O": 64.79, "Si": 23.94}, "method": "One cell of this glass, which learned potentials quenched from the melt and DFT then relaxed. One cell's values scatter about the glass's. Springs kept the hot anions from pairing. So fast a quench leaves more disorder than a real glass has, and the composition may really crystallise or unmix. VASP then calculated the cells in r²SCAN+rVV10 at one k-point, without spin. A cell counts as relaxed if no force is over 0.15 eV/Å. A learned potential proposes how the ions follow a strain or a field, and directions in which it slides are pinned. That can leave one cell's modulus a fifth too high. The moduli are Voigt's averages, an upper bound. Neighbours are counted within 1.32 times the cation's usual distance to its three nearest anions, and their means are over the cations. The mean bond length averages each kind of bond's median. The formation energy is from the elements' crystals and molecules, whose runs had their own cutoff and k-meshes, with no correction. The electrons' responses are plain r²SCAN's. The spectrum is of independent electrons on a finer mesh, with the empty bands raised by HSE06's shift. Tauc's line is fitted where α is 30,000 to 200,000 per cm, and no gap is given where it ends well below the cells' lowest transitions. The index is at 633 nm, from ε∞ in a finite field, with that spectrum's dispersion.", "check_against_measurements": {"summary": "Against measurements on dense films and bulk glasses of oxides and oxynitrides, this method's mean error, and its root-mean-square error in a change, were: density 1% low and 5% (45 cases); Young's modulus 18% low and 21% (29 cases); index 1% high and 3% (34 cases); dielectric constant κ 3% low and 37% (76 cases); Tauc gap 13% low and 23% (31 cases, and 1 with no value). Over amorphous materials of all sorts, they were 1% high and 2% for 50 bond lengths, and 1% high and 13% for 53 coordination numbers. No formation energy or thermal conductivity was compared.", "properties": {"density": {"bar": "met", "least_change_taken_as_resolved": "12%"}, "Young's modulus": {"bar": "missed, with an error in a change of 21% (23% among films), against a bar of 11% and 64% for predicting no change", "least_change_taken_as_resolved": "26%"}, "refractive index": {"bar": "missed, with an error in a change of 4.1% among films, against a bar of 3.5% and 19% for predicting no change", "least_change_taken_as_resolved": "7%"}, "dielectric constant κ": {"bar": "missed, with an error in a change of 37% (45% among films), against a bar of 15% and 90% for predicting no change", "least_change_taken_as_resolved": "57%"}, "Tauc gap": {"bar": "missed, with an error in a change of 23%, against a bar of 9% and 39% for predicting no change", "least_change_taken_as_resolved": "26%"}, "mean bond length": {"bar": "missed, with an error in a change of 2.7% among films, against a bar of 2% and 22% for predicting no change", "least_change_taken_as_resolved": "4%"}, "mean coordination number": {"bar": "missed, with an error in a change of 13% (15% among films), against a bar of 10% and 69% for predicting no change", "least_change_taken_as_resolved": "17%"}}}, "atoms_in_the_cell": {"Al": 3, "B": 9, "O": 66, "Si": 24}, "density_g_per_cm3": 2.281, "youngs_modulus_gpa": 59.105, "mean_coordination": 3.722, "mean_bond_length_angstrom": 1.582, "formation_energy_ev_per_atom": -2.879, "bulk_modulus_gpa": 34.305, "shear_modulus_gpa": 24.366, "failures": [], "structure_from_the_learned_potential": {"cubic_cell_side_angstrom": 11.196, "positions_angstrom": {"Al": [[2.141, 0.294, 9.565], [0.251, 0.576, 2.602], [2.49, 6.675, 9.022]], "B": [[1.36, 4.074, 8.812], [6.623, 4.999, 0.875], [6.45, 9.949, 8.596], [8.602, 7.543, 2.653], [0.757, 1.0, 0.456], [7.064, 5.463, 7.068], [0.78, 9.255, 2.05], [8.742, 9.231, 4.487], [0.78, 5.027, 1.967]], "O": [[8.604, 7.444, 1.298], [8.242, 6.453, 3.397], [10.988, 1.839, 6.385], [6.297, 8.613, 0.863], [11.027, 5.436, 2.885], [1.252, 8.504, 1.159], [0.348, 4.763, 0.687], [5.444, 2.624, 5.62], [3.065, 9.539, 7.626], [0.282, 10.014, 2.923], [3.832, 7.106, 7.97], [3.226, 6.893, 3.791], [6.165, 5.77, 1.905], [6.537, 5.426, 10.798], [5.872, 4.978, 6.587], [9.777, 7.442, 7.581], [5.898, 2.019, 10.754], [1.48, 5.214, 4.919], [8.56, 8.418, 5.537], [2.832, 7.308, 10.608], [0.46, 9.264, 6.881], [8.708, 1.94, 4.958], [5.596, 1.94, 8.194], [7.058, 0.646, 6.461], [10.333, 9.483, 9.123], [7.818, 9.898, 8.511], [7.224, 3.803, 1.114], [5.63, 2.178, 2.192], [9.207, 0.618, 9.88], [1.63, 2.965, 8.014], [8.892, 8.765, 3.2], [7.748, 7.506, 10.033], [3.712, 9.276, 0.859], [4.003, 4.52, 4.524], [4.443, 0.405, 6.316], [9.229, 5.374, 10.391], [3.662, 1.019, 9.714], [5.696, 9.076, 7.865], [0.087, 4.162, 9.328], [8.528, 9.702, 11.085], [10.566, 0.78, 0.983], [9.758, 2.959, 11.076], [5.827, 6.788, 4.298], [6.64, 4.374, 4.129], [5.443, 10.922, 1.772], [1.966, 9.892, 10.203], [7.996, 5.965, 6.199], [1.564, 0.377, 7.739], [8.784, 10.579, 4.689], [10.338, 3.949, 4.975], [0.94, 7.445, 8.704], [7.988, 1.357, 0.985], [3.917, 0.787, 3.742], [2.308, 4.966, 8.989], [2.22, 10.597, 5.344], [0.919, 1.237, 10.371], [1.589, 0.845, 1.504], [4.854, 8.866, 3.153], [7.376, 5.412, 8.388], [10.405, 6.545, 5.214], [2.105, 4.903, 2.413], [4.371, 8.405, 5.698], [6.585, 0.527, 3.961], [2.366, 1.917, 5.7], [5.888, 10.851, 9.466], [11.039, 1.679, 3.779]], "Si": [[1.302, 1.872, 6.939], [6.753, 5.81, 3.417], [7.759, 8.33, 0.23], [2.738, 5.343, 3.894], [10.471, 4.364, 10.693], [7.794, 0.614, 5.015], [4.28, 8.475, 7.324], [7.777, 5.889, 9.861], [9.321, 1.439, 0.072], [1.803, 10.127, 6.847], [5.353, 0.799, 2.967], [10.267, 2.343, 5.009], [9.182, 7.056, 6.141], [6.657, 2.306, 0.941], [5.228, 1.144, 9.571], [5.449, 4.183, 5.227], [11.001, 8.365, 8.128], [4.534, 7.741, 4.256], [8.975, 10.219, 9.6], [5.652, 1.43, 6.685], [11.101, 5.284, 4.511], [3.281, 0.655, 5.214], [5.095, 9.362, 1.632], [2.507, 8.736, 11.151]]}}, "structure_relaxed_by_dft": {"cubic_cell_side_angstrom": 11.158, "positions_angstrom": {"Al": [[2.13, 0.243, 9.518], [0.245, 0.547, 2.605], [2.501, 6.632, 8.974]], "B": [[1.354, 4.059, 8.769], [6.561, 5.038, 0.883], [6.458, 9.93, 8.59], [8.593, 7.487, 2.631], [0.776, 0.957, 0.461], [7.015, 5.433, 7.049], [0.749, 9.174, 2.069], [8.726, 9.194, 4.458], [0.778, 5.061, 1.959]], "O": [[8.58, 7.398, 1.273], [8.231, 6.397, 3.375], [10.906, 1.804, 6.356], [6.301, 8.621, 0.835], [10.991, 5.473, 2.884], [1.204, 8.437, 1.16], [0.341, 4.806, 0.684], [5.413, 2.58, 5.58], [3.041, 9.506, 7.607], [0.282, 9.953, 2.942], [3.852, 7.091, 7.953], [3.246, 6.902, 3.789], [6.096, 5.78, 1.935], [6.489, 5.506, 10.782], [5.832, 4.928, 6.569], [9.712, 7.416, 7.586], [5.85, 2.04, 10.725], [1.484, 5.239, 4.909], [8.51, 8.4, 5.52], [2.79, 7.216, 10.585], [0.438, 9.198, 6.819], [8.655, 1.947, 4.89], [5.593, 1.913, 8.159], [7.04, 0.615, 6.41], [10.348, 9.471, 9.09], [7.828, 9.887, 8.488], [7.175, 3.838, 1.089], [5.603, 2.201, 2.196], [9.204, 0.648, 9.847], [1.568, 2.91, 8.011], [8.897, 8.708, 3.179], [7.746, 7.524, 9.968], [3.678, 9.151, 0.91], [3.987, 4.498, 4.489], [4.416, 0.375, 6.296], [9.172, 5.362, 10.354], [3.645, 0.979, 9.652], [5.689, 9.073, 7.858], [0.088, 4.201, 9.297], [8.565, 9.686, 11.061], [10.527, 0.763, 1.002], [9.765, 2.965, 11.07], [5.837, 6.761, 4.343], [6.626, 4.335, 4.119], [5.361, 10.911, 1.714], [1.971, 9.817, 10.19], [7.948, 5.944, 6.185], [1.525, 0.338, 7.706], [8.777, 10.548, 4.636], [10.316, 3.949, 4.96], [0.955, 7.402, 8.643], [7.956, 1.386, 0.99], [3.888, 0.79, 3.724], [2.336, 4.925, 8.897], [2.196, 10.54, 5.304], [0.924, 1.194, 10.338], [1.601, 0.781, 1.513], [4.931, 8.852, 3.155], [7.316, 5.398, 8.37], [10.363, 6.549, 5.217], [2.103, 4.929, 2.4], [4.377, 8.427, 5.685], [6.554, 0.489, 3.907], [2.329, 1.895, 5.687], [5.909, 10.823, 9.481], [11.014, 1.688, 3.752]], "Si": [[1.257, 1.835, 6.921], [6.734, 5.783, 3.429], [7.763, 8.323, 0.217], [2.741, 5.353, 3.877], [10.434, 4.383, 10.662], [7.765, 0.603, 4.957], [4.284, 8.469, 7.311], [7.734, 5.904, 9.823], [9.301, 1.453, 0.091], [1.779, 10.063, 6.803], [5.313, 0.804, 2.933], [10.217, 2.343, 4.974], [9.125, 7.041, 6.137], [6.624, 2.335, 0.941], [5.212, 1.14, 9.545], [5.421, 4.142, 5.202], [10.964, 8.322, 8.094], [4.564, 7.739, 4.256], [8.991, 10.209, 9.57], [5.635, 1.396, 6.652], [11.064, 5.297, 4.507], [3.255, 0.642, 5.195], [5.086, 9.331, 1.619], [2.48, 8.646, 11.137]]}}, "run_times": ["melt and quench on the learned potential PET-MAD-S 1.6 (with VASP's single points, to correct its pressure), 6 runs (97 to 102 atoms): 4,787 to 9,011 s each on 4 vCPUs (AMD EPYC).", "r²SCAN+rVV10 relaxation in VASP, 6 runs (97 to 102 atoms): 267 to 595 s each on 16 vCPUs (AMD EPYC).", "r²SCAN response to a field in VASP, 4 runs (97 to 102 atoms): 682 to 1,760 s each on 16 vCPUs (AMD EPYC, Intel Xeon).", "r²SCAN+rVV10 force constants in VASP, 4 runs (97 to 102 atoms): 602 to 713 s each on 16 vCPUs (AMD EPYC, Intel Xeon).", "r²SCAN+rVV10 elastic constants in VASP, 6 runs (97 to 102 atoms): 737 to 1,044 s each on 16 vCPUs (AMD EPYC).", "HSE06 levels in VASP, 4 runs (97 to 102 atoms): 137 to 168 s each on 16 vCPUs (AMD EPYC).", "r²SCAN optical spectrum in VASP, 4 runs (97 to 102 atoms): 417 to 656 s each on 16 vCPUs (AMD EPYC, Intel Xeon).", "r²SCAN response to a field in VASP (again, by damped steps, as the Born charges had missed their sum rule), 3 runs (97 to 102 atoms): 944 to 2,067 s each on 16 vCPUs (AMD EPYC, Intel Xeon)."]}